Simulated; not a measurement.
{"formula": "KAu2AsS4", "space_group": "I222", "property": "spin–orbit splittings at the band edges", "method": {"name": "r²SCAN with spin–orbit coupling", "program": "dft", "known_error": "In our tests on 11 semiconductors with no atom heavier than tellurium, r²SCAN's split-off energies were typically 5% under the measured ones (in Carrier and Wei, arXiv:cond-mat/0403409), while its gaps are usually too narrow, and its spin splittings have had only one test against measurement (Sakano et al., arXiv:1205.3005)."}, "notes": ["The bands, and so the gap, were made self-consistent with spin–orbit coupling, with no atom moved.", "Coordinates of k are in the reciprocal axes of the conventional cell."], "caution": "The crystal's structure or ground state is in some doubt; see the notes after the results.", "values": {"r²SCAN_gap_without_the_coupling_eV": 1.09, "r²SCAN_gap_with_the_coupling_eV": 1.05, "valence_top_at": "near k = (0.06, 0, 1)", "conduction_bottom_at": "near k = (0.06, 0, 1)", "valence_spin_splitting_meV": 33, "valence_spin_splitting_coefficient_α_eV_Å": 0.27, "conduction_spin_splitting_meV": 2, "conduction_spin_splitting_coefficient_α_eV_Å": 0.15}, "structure": {"cell": {"a": 6.229, "b": 7.889, "c": 8.194}, "sites": [["K", "2a", 0, 0, 0], ["Au", "4j", 0, 0.5, 0.1799], ["As", "2c", 0, 0, 0.5], ["S", "8k", 0.1949, 0.1664, 0.3418]], "relaxed_in": "r²SCAN+rVV10", "starting_structure": "a calculated one from the Alexandria database"}, "ground_state": {"method": "r²SCAN+rVV10", "program": "dft", "energy_above_hull_meV_per_atom": 50, "magnetic_order": "none"}, "notes_on_the_results": {"notes": ["Without the coupling, neither edge is a threefold level that lies clear of the other bands, so no split-off energy is given.", "Spins at the valence edge: the band's two branches lie 33 meV apart. The edge lies 0.063 Å⁻¹ from the zone-boundary point k = (0, 0, 1), where time reversal makes them meet, and 9.1 meV higher than the band there. Near that point they part by 2αk, with a linear coefficient α of 0.27 eV Å along [1 0 0], 0.19 along [0 0 1], and 0.12 at right angles to both. The spins point towards the point or away from it, in a radial pattern, one way where k lies along [0 1 0] and the other way where it lies across that. Their component along any one axis makes up at most 58% of their squared length, with each direction of k weighted by its splitting squared. Rashba's pattern makes up 0% of the spins' squared length, with the same weights.", "Spins at the conduction edge: the band's two branches lie 2.1 meV apart. The edge lies 0.034 Å⁻¹ from the zone-boundary point k = (0, 0, 1), where time reversal makes them meet, and under 1 meV lower than the band there. Near that point they part by 2αk, with a linear coefficient α of 0.15 eV Å along [0 0 1], 0.08 along [0 1 0], and next to nothing at right angles to both. The edge was found in a direction in which α is under 0.05 eV Å. The spins point towards the point or away from it, in a radial pattern. Their component along any one axis makes up at most 77% of their squared length, with each direction of k weighted by its splitting squared. Rashba's pattern makes up 0% of the spins' squared length, with the same weights.", "The remaining notes are on the crystal's structure and ground state.", "At its size, the gap in r²SCAN+rVV10 is typically 20 to 40% too narrow, by our tests, and can be under half the real one."]}, "run_times": {"this_property": ["r²SCAN single point, 2 runs (8 atoms): 7 s (45 k-points) and 19 s (192 k-points) on 4 vCPUs (Intel Xeon).", "r²SCAN single point with band energies, 2 runs (8 atoms, 45 k-points): 15 s (bands at 4 k-points) and 22 s (bands at 51 k-points) on 4 vCPUs (Intel Xeon).", "r²SCAN+SOC single point with band energies (8 atoms, 45 k-points, with a search for the band edges over many further k-points): 37 s on 16 vCPUs (Intel Xeon).", "Together these used 14 vCPU-minutes."]}}